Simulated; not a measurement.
{"formula": "CsBa2Co2F11", "space_group": "I-4m2", "property": "refractive index and optical absorption", "method": {"name": "r²SCAN+U by independent particles, moved to HSE06's gap, without excitons, local fields, phonons or spin–orbit coupling", "program": "dft", "known_error": "We have no test on magnets, and in our tests on 54 other crystals with direct gaps over 1.2 eV, it missed the refractive index measured below the gap by 3% on average."}, "notes": ["In a magnet one shift for all transitions is crude, and those within an ion's own shell, which colour many such crystals, are missing.", "The onsets share the error of HSE06's gap. In our tests on 44 magnetic insulators of 3d metals, HSE06 missed the measured gap, mostly an edge of absorption, by 0.7 eV on average, and was usually too wide.", "The remaining notes are on the crystal's structure and ground state.", "In our tests on five chlorides and bromides, the gap in r²SCAN with a U was up to 1.5 eV too narrow. We have tested no fluoride, whose gap may be several eV too narrow.", "r²SCAN+U can choose the wrong magnetic order, or give one to a crystal that really has none.", "With a U, an order of the d orbitals can distort a crystal far more than it really does."], "structure": {"cell": {"a": 5.939, "c": 15.53}, "sites": [["Cs", "2a", 0, 0, 0], ["Ba", "2c", 0, 0.5, 0.25], ["Ba", "2d", 0, 0.5, 0.75], ["Co", "4e", 0, 0, 0.3762], ["F", "2b", 0, 0, 0.5], ["F", "4e", 0, 0, 0.2498], ["F", "16j", 0.2232, 0.2278, 0.3665]], "relaxed_in": "r²SCAN+U (U = 2.3 eV on Co)", "starting_structure": "a calculated one, made by putting other elements into a structure from the Materials Project or the Crystallography Open Database and relaxing it with the learned potential PET-OMat"}, "values": {"refractive_index_at_long_wavelengths": 1.54, "electronic_permittivity": 2.36, "refractive_index_at_589_nm": 1.56, "refractive_index_at_589_nm_by_polarisation": {"across c": 1.56, "along c": 1.55}, "birefringence_at_long_wavelengths": 0.012, "birefringence_at_589_nm": 0.011, "abbe_number": 39, "onset_of_direct_absorption_at_1_per_μm_eV": 4.3, "onset_above_band_gap_eV": 0.16, "onset_of_direct_absorption_at_10_per_μm_eV": 4.41, "direct_absorption_at_589_nm_per_μm": 0, "efficiency_of_an_ideal_solar_cell_0.5_μm_thick_by_direct_absorption_percent": 0.0}, "ground_state": {"method": "r²SCAN+U", "program": "dft", "energy_above_hull_meV_per_atom": 0, "magnetic_order": "antiferromagnetic"}, "notes_on_the_results": {"notes": ["Every transition is moved up by 1.63 eV, which makes the least direct gap 4.15 eV, as in HSE06. That is also its band gap, to within 0.02 eV.", "The transition across r²SCAN+U's least direct gap, at Γ, is forbidden or nearly so: its Kane energy 2|p|²/m is under 0.01 eV. No transition at that point up to 3.0 eV higher has a mean Kane energy of 1 eV.", "Some polarisation reaches 1 per μm at 4.26 eV, and at 4.41 eV all of them do, a spread of 0.15 eV. By axis, it is first reached at 4.41 eV across c and 4.26 eV along c.", "Up to 11 eV, the mean ε₂, smoothed by 0.1 eV, has 5 peaks, of which the lowest in energy and the most prominent are 0.45 at 4.4 eV, 1.5 at 5.6 eV, 1.5 at 6.7 eV and 1.7 at 8.0 eV.", "The remaining notes are on the crystal's structure and ground state.", "The crystal's structure is within 0.1 Å of space group I4/mmm.", "The crystal's relaxation began in space group I4/mmm with 16 atoms in the primitive cell, and didn't keep that symmetry."]}, "run_times": {"this_property": ["HSE06 single point with band energies (16 atoms, 32 k-points, bands at 5 k-points, spin-polarised): 75 s on 16 vCPUs (Intel Xeon).", "r²SCAN+U single point with independent-particle optics (16 atoms, 147 k-points, 146 bands, k·p interpolation between the k-points, spin-polarised): 2.5 min on 16 vCPUs (Intel Xeon).", "r²SCAN+U single point with independent-particle optics (16 atoms, 147 k-points, 1 k-point for the optics, 48 empty bands, spin-polarised): 1.9 min on 16 vCPUs (Intel Xeon).", "Together these used 89 vCPU-minutes."]}}